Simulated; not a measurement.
{"formula": "Sr2MnAs2", "space_group": "Ibam", "property": "altermagnetism and spin splitting", "method": {"name": "r²SCAN+rVV10", "program": "dft", "known_error": "Its classing of a given order agreed with a second analysis for all 137 antiferromagnets in our tests, so it is as sure as the calculated order and structure."}, "notes": ["These values belong to the calculated collinear order, which may well not be the real one, and another order would have others.", "The remaining notes are on the crystal's structure and ground state.", "Without a U, the gap in r²SCAN+rVV10 of a compound with moments on an open d shell can be several times too narrow.", "r²SCAN+rVV10 can choose the wrong magnetic order, or give one to a crystal that really has none."], "values": {"is_altermagnet": false, "largest_spin_moment_within_a_sphere_μB": 3.97}, "structure": {"cell": {"a": 6.72, "b": 12.798, "c": 6.26}, "sites": [["Sr", "8j", 0.1847, 0.3575, 0], ["Mn", "4a", 0, 0, 0.25], ["As", "8j", 0.2134, 0.1117, 0]], "relaxed_in": "r²SCAN+rVV10", "starting_structure": "a calculated one, made by putting other elements into a structure from the Materials Project or the Crystallography Open Database and relaxing it with the learned potential PET-OMat"}, "ground_state": {"method": "r²SCAN+rVV10", "program": "dft", "energy_above_hull_meV_per_atom": 0, "magnetic_order": "antiferromagnetic"}, "notes_on_the_results": {"notes": ["In the calculated order, spins are opposed in all of the Mn–Mn pairs at 3.13 Å. The real crystal's pattern can be another.", "It isn't an altermagnet, since a translation takes one spin's atoms to the other's, which makes the two spins' bands the same at every k-point. None of the orders that were searched is one."]}}